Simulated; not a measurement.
{"formula": "NiPtPoO6", "space_group": "P4_2nm", "property": "relaxed structure and formation energy", "method": {"name": "r²SCAN+U (U = 2.4 eV on Ni)", "program": "our DFT code", "known_error": "On oxides and halides with a U in our tests, it missed measured formation enthalpies by 0.03 eV per atom and volumes by 1% on average."}, "notes": ["DFT took every step of the relaxation. No distortion of lower symmetry was looked for, except any that an order of spins or orbitals brings, so the crystal may be unstable against one.", "The values with spin–orbit coupling rest on a further run, with no atom moved and the spins started along c. All the others leave it out. In our tests on six compounds, our DFT code and VASP differed by 0.01 eV per atom on average in the coupling's effect on the formation energy.", "The hull is built from a list of measured and predicted phases of these elements, in the same method. Most of those were relaxed by a learned potential and then loosely by DFT, which in a few left the potential's cell as it was.", "The energies of the metals with a U, and of O₂, F₂ and Cl₂, each have a shift that is fitted to measured formation enthalpies.", "The density takes Po's mass number as 209.", "A label such as O1 counts that element's sites, in the structure's order.", "Our list of phases has no other structure of this formula, so none was compared.", "Nearly all the compounds of Po from which the hull is built are copies of like elements' compounds, so a missing competing phase is likelier than usual.", "Polonium has no stable isotope, so this crystal is radioactive.", "r²SCAN+U can choose the wrong magnetic order, or give one to a crystal that really has none."], "caution": "Some of these results are doubtful; see the notes after them.", "values": {"formation_energy_eV_per_atom": -0.895, "energy_above_hull_meV_per_atom": 20, "band_gap_eV": 0.0, "states_at_fermi_level_per_eV_per_atom": null, "unenhanced_sommerfeld_coefficient_mJ_per_K2_per_mol_of_atoms": null, "density_g_per_cm3": 8.91, "volume_Å3_per_atom": 11.57, "magnetic_order": "antiferromagnetic", "kind_of_order_is_decided_in_this_method": true, "net_moment_μB_per_formula_unit": 0.0, "formation_energy_with_spin_orbit_eV_per_atom": -0.83, "band_gap_with_spin_orbit_eV": 0.0, "states_at_fermi_level_with_spin_orbit_per_eV_per_atom": null, "dimensions_of_bonding": 3, "is_polar": true, "nearest_neighbours_Å": {"Pt–O": 1.99, "Ni–O": 2.02, "Po–O": 2.08}, "neighbours": {"Ni": "6 O at 2.02 Å [NiO₆ octahedron, angles 74 to 102°]", "Pt": "6 O (4 at 1.99 and 2 at 2.00 Å) [PtO₆ octahedron, angles 75 to 102°]", "Po": "6 O (2 at 2.08, 2 at 2.09 and 2 at 2.10 Å) [PoO₆ octahedron, angles 75 to 103°]", "O1": "1 Pt at 1.99 Å, 1 Ni at 2.02 Å and 1 Po at 2.08 Å", "O2": "1 Pt at 1.99 Å, 1 Ni at 2.02 Å and 1 Po at 2.10 Å", "O3": "1 Pt at 2.00 Å, 1 Ni at 2.02 Å and 1 Po at 2.09 Å"}, "shortest_distances_of_other_pairs_Å": {"Ni–Po": 3.15, "Pt–Po": 3.19, "Ni–Pt": 3.19}, "lowest_mixture_of_other_formulas": [{"formula": "PoO2", "space_group": "Pbca", "share_of_atoms": 0.333, "formation_energy_eV_per_atom": -1.189, "structure_is_by_analogy": true}, {"formula": "PtO2", "space_group": "Pnnm", "share_of_atoms": 0.333, "formation_energy_eV_per_atom": -0.724, "structure_is_from": "the Materials Project"}, {"formula": "Ni7O8", "space_group": "Fm-3m", "share_of_atoms": 0.238, "formation_energy_eV_per_atom": -1.166, "structure_is_from": "our own calculations"}, {"formula": "O2", "share_of_atoms": 0.095}], "energy_above_that_mixture_meV_per_atom": 20}, "structure": {"cell": {"a": 4.676, "c": 9.525}, "sites": [["Ni", "2a", 0, 0, 0], ["Pt", "2a", 0, 0, 0.335], ["Po", "2a", 0, 0, 0.6695], ["O", "4c", 0.1988, 0.1988, 0.8393], ["O", "4c", 0.1942, 0.1942, 0.4946], ["O", "4c", 0.1843, 0.1843, 0.1688]], "relaxed_in": "r²SCAN+U (U = 2.4 eV on Ni)", "before_relaxation": {"source": "a guess, made by putting other elements into another crystal's structure, with its cell estimated from like compounds, by learned potentials and a fit to DFT's volumes", "space_group": "P4_2nm", "cell": {"a": 4.662, "c": 9.477}, "sites": [["Ni", "2a", 0, 0, 0], ["Pt", "2a", 0, 0, 0.334], ["Po", "2a", 0, 0, 0.6689], ["O", "4c", 0.1907, 0.1907, 0.8306], ["O", "4c", 0.1917, 0.1917, 0.5056], ["O", "4c", 0.1984, 0.1984, 0.1657]]}}, "notes_on_the_results": {"notes": ["Through its 6 O, Ni shares edges with 1 Pt and 1 Po, and corners with 4 Pt and 4 Po. Through its 6 O, Pt shares edges with 1 Ni and 1 Po, and corners with 4 Ni and 4 Po. Through its 6 O, Po shares edges with 1 Ni and 1 Pt, and corners with 4 Ni and 4 Pt.", "The formation energy is relative to Ni's fitted energy, fcc Pt, simple cubic Po and O₂'s fitted energy.", "The PoO₂ in the mixture lies 73 meV per atom below a measured form, which is in space group Fm-3m (COD 1534201).", "The relaxed crystal is itself among the listed phases, one built by analogy with a form of NiPtTeO₆.", "Occupations of the d shells' natural orbitals, out of 1 for each spin, with U = 2.4 eV on Ni: Ni, majority 1.00, 0.99 × 2, 0.98, 0.96 and minority 1.00, 0.99, 0.98, 0.15 × 2.", "The electrons with a U may settle in several states, and this is the lowest that a search found in this cell.", "It has no gap, as the valence and conduction bands overlap, by at least 0.25 eV.", "With spin–orbit coupling it has no gap, as the valence and conduction bands overlap by at least 0.11 eV. Without it there is none, as they overlap by at least 0.25 eV. The two overlaps come from different k-points, so a change in them needn't all be the coupling's.", "The crystal comes out as a metal with its U, which suits insulators: a U favours moments, and an order of charges or orbitals that would open a gap can be missed.", "No value is given for the states at the Fermi level or the Sommerfeld coefficient, since the states vary too steeply with energy there for an average to describe them."]}, "run_times": {"relaxation_and_ground_state": ["Our DFT code, r²SCAN+U single point, 11 runs: from 23 s (18 atoms, 100 k-points, light settings) to 2.2 min (18 atoms, 432 k-points) on 4 vCPUs (Intel Xeon), summing to 14 min.", "Our DFT code, r²SCAN+U single point, 10 runs (spin-polarised): from 35 s (36 atoms, 50 k-points, light settings) to 5.1 min (36 atoms, 216 k-points) on 16 vCPUs (Intel Xeon), summing to 13 min.", "Our DFT code, r²SCAN+U relaxation, 5 runs: from 77 s (18 atoms, 192 k-points, spin-polarised, 2 steps) to 8.6 min (18 atoms, 432 k-points, spin-polarised, 5 steps) on 16 vCPUs, summing to 18 min.", "Our DFT code, r²SCAN+U search for the lowest filling of the orbitals (36 atoms, 6 k-points, spin-polarised, light settings): 3.3 min on 4 vCPUs (Intel Xeon).", "Our DFT code, r²SCAN+U single point with band energies, 3 runs (36 atoms, 216 k-points, spin-polarised): from 4.9 min (bands at 17 k-points) to 10 min (bands at 175 k-points) on 16 vCPUs (Intel Xeon), summing to 21 min.", "Our DFT code, r²SCAN+U single point with density of states (36 atoms, 54 k-points, 432-point k-mesh for the density of states, spin-polarised): 4.4 min on 16 vCPUs (Intel Xeon).", "Our DFT code, r²SCAN+U+SOC single point with density of states (36 atoms, 54 k-points, 432-point k-mesh for the density of states): 29 min on 16 vCPUs (AMD EPYC).", "Our DFT code, r²SCAN+U+SOC single point with band energies (36 atoms, 54 k-points, bands at 14 k-points): 8.9 min on 16 vCPUs (AMD EPYC).", "Together these used 27 vCPU-hours."]}}